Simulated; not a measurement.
{"formula": "La2Pt3Si", "space_group": "Pmm2", "property": "relaxed structure and formation energy", "method": {"name": "r²SCAN", "program": "our DFT code", "known_error": "On alloys and other crystals with few anions or none in our tests, it missed measured formation enthalpies by 0.05 eV per atom and volumes by 1.5% on average. Its competing phases and elements may have used any of our builds. Put on one zero, their energies agreed within 0.13 meV per atom in nine of ten, but about one magnetic run in fifty ended in another state."}, "notes": ["A learned potential took the relaxation's first steps, and DFT finished it. No distortion of lower symmetry was looked for, except any that an order of spins or orbitals brings, so the crystal may be unstable against one.", "The values with spin–orbit coupling rest on a further run, with no atom moved. All the others leave it out. In our tests on six compounds, our DFT code and VASP differed by 0.01 eV per atom on average in the coupling's effect on the formation energy.", "The hull is built from a list of measured and predicted phases of these elements, in the same method. Most of those were relaxed by a learned potential and then loosely by DFT, which in a few left the potential's cell as it was.", "In our tests the cohesive energies of 22 transition metals missed by 0.4 eV per atom on average, and a compound carries its elements' errors in proportion.", "The states at the Fermi level are averaged over about 0.1 eV.", "A label such as La1 counts that element's sites, in the structure's order.", "The formation energy is relative to double hcp La, fcc Pt and diamond Si.", "Our list of phases has no other structure of this formula, so none was compared."], "structure": {"cell": {"a": 4.043, "b": 4.273, "c": 7.782}, "sites": [["La", "1a", 0, 0, 0], ["La", "1b", 0, 0.5, 0.4827], ["Pt", "1c", 0.5, 0, 0.3322], ["Pt", "1c", 0.5, 0, 0.6794], ["Pt", "1d", 0.5, 0.5, 0.117], ["Si", "1d", 0.5, 0.5, 0.8122]], "relaxed_in": "r²SCAN", "before_relaxation": {"source": "a calculated one from the Alexandria database", "space_group": "Pmm2", "cell": {"a": 4.012, "b": 4.298, "c": 7.835}, "sites": [["La", "1a", 0, 0, 0], ["La", "1b", 0, 0.5, 0.4835], ["Pt", "1c", 0.5, 0, 0.3338], ["Pt", "1c", 0.5, 0, 0.6806], ["Pt", "1d", 0.5, 0.5, 0.1177], ["Si", "1d", 0.5, 0.5, 0.8131]]}}, "values": {"formation_energy_eV_per_atom": -1.207, "energy_above_hull_meV_per_atom": 39, "cohesive_energy_eV_per_atom": 6.14, "band_gap_eV": 0.0, "states_at_fermi_level_per_eV_per_atom": 0.53, "unenhanced_sommerfeld_coefficient_mJ_per_K2_per_mol_of_atoms": 1.26, "density_g_per_cm3": 11.01, "volume_Å3_per_atom": 22.41, "magnetic_order": "none", "formation_energy_with_spin_orbit_eV_per_atom": -1.179, "band_gap_with_spin_orbit_eV": 0.0, "states_at_fermi_level_with_spin_orbit_per_eV_per_atom": 0.52, "dimensions_of_bonding": 3, "is_polar": true, "nearest_neighbours_Å": {"Pt–Si": 2.37, "Pt–Pt": 2.7, "La–Pt": 3.08}, "neighbours": {"La1": "8 Pt (4 at 3.08, 2 at 3.21 and 2 at 3.28 Å) and 4 Si at 3.28 Å", "La2": "10 Pt (4 at 3.17, 4 at 3.32 and 2 at 3.49 Å) and 2 Si at 3.26 Å", "Pt1": "3 Pt (1 at 2.70 and 2 at 2.71 Å) and 6 La (4 at 3.17 and 2 at 3.28 Å)", "Pt2": "2 Si at 2.37 Å (128° apart), 1 Pt at 2.70 Å and 6 La (2 at 3.21 and 4 at 3.32 Å)", "Pt3": "1 Si at 2.37 Å, 2 Pt at 2.71 Å and 6 La (4 at 3.08 and 2 at 3.49 Å)", "Si": "3 Pt at 2.37 Å and 6 La (2 at 3.26 and 4 at 3.28 Å)"}, "lowest_mixture_of_other_formulas": [{"formula": "LaPt2Si", "space_group": "Cmcm", "share_of_atoms": 0.667, "formation_energy_eV_per_atom": -1.232, "structure_is_from": "OQMD"}, {"formula": "LaPt", "space_group": "Cmcm", "share_of_atoms": 0.333, "formation_energy_eV_per_atom": -1.273, "structure_is_from": "the Materials Project"}], "energy_above_that_mixture_meV_per_atom": 39}, "notes_on_the_results": {"notes": ["The relaxed crystal is itself among the listed phases, one from Alexandria.", "No lower state came from starting with parallel or opposed spins."]}, "run_times": {"relaxation_and_ground_state": ["The learned potential PET-MAD, first guess at the structure, which DFT may not use (6 atoms): 17 s on 4 vCPUs (Intel Xeon).", "Our DFT code, r²SCAN single point, 12 runs: from 7 s (6 atoms, 252 k-points, light settings) to 68 s (12 atoms, 128 k-points, spin-polarised, light settings) on 4 vCPUs, summing to 4.9 min.", "Our DFT code, r²SCAN single point (12 atoms, 126 k-points, spin-polarised, light settings): 17 s on 16 vCPUs (AMD EPYC).", "Our DFT code, r²SCAN relaxation (6 atoms, 280 k-points, 5 steps): 27 s on 4 vCPUs (Intel Xeon 6975P-C).", "Our DFT code, r²SCAN single point with band energies (6 atoms, 336 k-points, bands at 282 k-points): 24 s on 4 vCPUs (AMD EPYC 9R45).", "Our DFT code, r²SCAN single point with density of states (6 atoms, 128 k-points, 1,024-point k-mesh for the density of states): 15 s on 4 vCPUs (Intel Xeon 6975P-C).", "Our DFT code, r²SCAN+SOC single point with density of states (6 atoms, 128 k-points, 1,024-point k-mesh for the density of states): 32 s on 16 vCPUs (AMD EPYC).", "Together these used 38 vCPU-minutes."]}}